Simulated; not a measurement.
{"formula": "Y2Fe2Ir3B4", "space_group": "Fmmm", "property": "plasma frequency and Fermi velocity", "method": {"name": "r²SCAN", "program": "The DFT code and BoltzTraP2 26.3.1", "known_error": "In our tests on 28 metals, its plasma frequencies missed the measured ones by 13% in the median and were mostly too high, most of all in the magnets Fe and FeSn, at 1.7 and 2.6 times the measured."}, "notes": ["BoltzTraP2 interpolated the bands from 2178 irreducible k-points. The sums over the Fermi surface are at 300 K, without spin–orbit coupling. The plasma frequency is Drude's, unscreened. All electrons are taken to have one mean free path λ, which isn't calculated. Correlations that make electrons heavier are left out.", "These are the figures of the magnetic order that is given, and can change much with that order.", "The remaining notes are on the crystal's structure and ground state.", "r²SCAN puts the magnetic metals Cr, Fe and Co too low in energy beside many of their compounds, so one that has been made can seem unstable, most of all where that element is among its competing phases.", "r²SCAN can give a metal moments that are too large, or that the real one lacks, and can choose the wrong order."], "values": {"plasma_frequency_eV": 2.31, "rms_fermi_velocity_1e5_m_per_s": 2.81, "resistivity_times_mean_free_path_1e-16_ohm_m2": 29.0, "lowest_plasma_frequency_eV": 2.12, "highest_plasma_frequency_eV": 2.5, "resistivity_times_mean_free_path_along_best_axis_1e-16_ohm_m2": 23.1, "resistivity_times_mean_free_path_along_worst_axis_1e-16_ohm_m2": 34.2}, "structure": {"cell": {"a": 5.33, "b": 9.733, "c": 11.403}, "sites": [["Y", "8i", 0, 0, 0.358], ["Fe", "8e", 0.25, 0.25, 0], ["Ir", "4a", 0, 0, 0], ["Ir", "8f", 0.25, 0.25, 0.25], ["B", "16m", 0, 0.162, 0.1275]], "relaxed_in": "r²SCAN", "starting_structure": "a calculated one from the Open Quantum Materials Database"}, "ground_state": {"method": "r²SCAN", "program": "dft", "energy_above_hull_meV_per_atom": 42, "magnetic_order": "antiferromagnetic"}, "notes_on_the_results": {"notes": ["The plasma frequency is 2.50 eV along c, 2.31 along a and 2.12 along b, with a root mean square of 2.31. On their own k-mesh, these sums have 0.35 states per eV and atom at the Fermi level.", "The resistivity times λ is 23.1 × 10⁻¹⁶ Ω m² along c, 32.5 along a and 34.2 along b, with a harmonic mean of 29.0."]}, "run_times": {"this_property": ["r²SCAN single point with band energies, 14 runs (22 atoms, 384 k-points, spin-polarised): from 39 s (bands at 56 k-points) to 2.0 min (bands at 320 k-points) on 16 vCPUs (AMD EPYC), summing to 21 min.", "BoltzTraP2, band interpolation and Boltzmann transport, 5 runs (22 atoms): from 3 s (18 bands, 56 irreducible k-points) to 29 s (20 bands, 2,178 irreducible k-points) on 4 vCPUs (Intel Xeon), summing to 46 s.", "Together these used 5.6 vCPU-hours."]}}